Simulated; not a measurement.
{"formula": "CrPd3Pt4", "space_group": "I4/mmm", "property": "optical response and colour of a metal", "method": {"name": "r²SCAN", "program": "dft", "known_error": "In our tests on 21 metals, its reflectance near 633 nm missed the measured one by 4 percentage points in the median, but by 19 to 28 in copper, TiN and AuAl₂, and in an earlier test by 38 in VN."}, "notes": ["The spectrum is that of independent particles, without local fields or spin–orbit coupling. The free electrons' damping isn't calculated, but taken as 0.1 eV. The transitions between bands are smeared by 0.1 eV, and their lifetimes, which would smooth peaks and dips, are left out.", "A reflectance is a flat surface's at normal incidence, and the colour is that of its mirror reflection in daylight. They and ε are means over polarisations. The film is free-standing and has that mean ε, and the sunlight is AM1.5G. The sphere is far smaller than the wavelength, and a value for a range is a mean over photon energy.", "These are the figures of the magnetic order that is given, and can change much with that order. The plasma energy and colour can be far off if the moments are false.", "The lowest plasmon is taken as the first energy at which ε₁ rises through zero with an ε₂ under 2, or under 5 if that zero is sharp.", "The remaining notes are on the crystal's structure and ground state.", "r²SCAN puts the magnetic metals Cr, Fe and Co too low in energy beside many of their compounds, so one that has been made can seem unstable, most of all where that element is among its competing phases.", "r²SCAN can give a metal moments that are too large, or that the real one lacks, and can choose the wrong order."], "values": {"unscreened_plasma_energy_of_free_electrons_eV": 5.31, "least_unscreened_plasma_energy_over_polarisations_eV": 4.27, "polarisation_of_plasmon_and_onset": "across c", "lowest_plasmon_eV": null, "interband_onset_eV": null, "reflectance_percent": {"450 nm": 67, "550 nm": 72, "633 nm": 74, "650 nm": 73}, "permittivity_at_633_nm": {"ε1": -19, "ε2": 27}, "interband_ε2": {"0.5 eV": 156, "0.75 eV": 84, "1 eV": 55, "1.25 eV": 45, "1.5 eV": 35, "2 eV": 25, "3 eV": 12, "5 eV": 4.8}, "plasmonic_quality_−ε1/ε2_at_633_nm": 0.72, "colour_CIELAB": {"L*": 88, "a*": 0, "b*": 4, "C*": 4}, "sunlight_absorbed_by_an_opaque_piece_percent": 25, "daylight_through_a_10_nm_film_percent": 17, "width_of_hyperbolic_range_eV": 0.0, "absorption_of_a_small_sphere_in_water_um2_per_um3": {"400 to 700 nm": 12, "700 to 1350 nm": 2.7}, "mean_interband_ε2_from_800_to_2500_nm": 68}, "structure": {"cell": {"a": 3.896, "c": 15.699}, "sites": [["Cr", "2a", 0, 0, 0], ["Pd", "2b", 0, 0, 0.5], ["Pd", "4e", 0, 0, 0.2515], ["Pt", "8g", 0, 0.5, 0.1213]], "relaxed_in": "r²SCAN", "starting_structure": "a calculated one from the Alexandria database"}, "ground_state": {"method": "r²SCAN", "program": "dft", "energy_above_hull_meV_per_atom": 7, "magnetic_order": "ferromagnetic"}, "notes_on_the_results": {"notes": ["The free electrons' plasma energy is 5.31 eV (5.8 across c and 4.3 along c). The plasmon is given for light polarised across c, where the crystal conducts best. That polarisation's ε₁ first rises through zero at 8.04 eV, but with an ε₂ of 2.8 that is too damped to count as a plasmon. With such a loss a zero counts only if its width is under a fifth of its energy, and this one's width is 8.02 eV. That polarisation has no plasmon up to 24 eV.", "For light polarised across c, the ε₂ of the transitions between bands is already over 1 at 0.3 eV, the lowest energy that is looked at, so no onset is given.", "At 633 nm, depending on the polarisation, it reflects 74% across c and 72% along c, a contrast of 3 points by the unrounded values.", "The absorption of a small sphere of it in water has no strong, clear peak between 0.5 and 5 eV, but rises to 110 μm² per μm³ by 5 eV. The sphere's plasmon needs ε₁ near −3.5 and a small ε₂.", "From 7.69 eV to 8 eV, the highest that is looked at, ε₁ is negative for one polarisation and positive for another. But to count as hyperbolic it has to be larger in size than ε₂ in both, and no such range is 0.05 eV wide. Within that stretch it comes nearest at 7.80 eV, where ε is −0.11 + 2.9i across c and 0.04 + 3.1i along c."]}, "run_times": {"this_property": ["r²SCAN single point with independent-particle optics (8 atoms, 800 k-points, 400-point k-mesh for the optics, 151 bands, k·p interpolation between the k-points, spin-polarised): 3.1 min on 4 vCPUs (AMD EPYC)."]}}